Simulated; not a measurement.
{"formula": "CaIn2S4", "space_group": "Cccm", "property": "point defect", "of": {"defect": "Pm on Ca's site"}, "method": {"name": "HSE06 supercell at one k-point, with the atoms held where r²SCAN left them after a search in PBEsol, and corrected for its size, with the 4f electrons of Pm held in the core, as many as Pm³⁺ has", "program": "VASP 6.6.1, with our DFT code for the band gap and the permittivities, and pydefect 0.10.1 for the correction", "known_error": "This sort of defect wasn't checked systematically, but donors' levels deeper than 0.1 eV were 0.3 eV from measured ones on average, and anion vacancies' 0.5 eV; any level at which the 4f shell of Pm gains or loses an electron is missing, and so is any charge that needs one."}, "notes": ["Charges from +1 to −1 were calculated, in a supercell of 56 atoms whose images lie 12.1 Å apart. There, at one mean-value k-point, away from Γ, VASP relaxed eleven defect structures with PBEsol, and then, with r²SCAN, the best at each charge that the defect held. A relaxation stops, often at its first step in the second functional, once it is predicted to gain under 4 meV more in the first or 8 meV in the second, and that gain is counted. One that runs out of steps may have up to 50 meV left. The size correction (after Kumagai and Oba) uses a static permittivity of 10.2 to 14.9 by axis.", "This Pm has its usual valence at a charge of +1, so at −1 the last electrons may be trapped on the host's atoms beside it. Only the nearest neighbours are listed, so longer bonds may be left out.", "The remaining notes are on the crystal's structure and ground state.", "The gap in r²SCAN is typically 20 to 30% too narrow, by our tests."], "caution": "Some of these results are doubtful; see the notes after them.", "structure": {"cell": {"a": 6.544, "b": 10.208, "c": 10.259}, "sites": [["Ca", "4a", 0, 0, 0.25], ["In", "8l", 0.0036, 0.2813, 0], ["S", "8k", 0.25, 0.25, 0.1818], ["S", "8l", 0.2117, 0.9292, 0]], "relaxed_in": "r²SCAN", "starting_structure": "a calculated one from the Open Quantum Materials Database"}, "values": {"host_band_gap_eV": 3.11, "stable_charges": null, "transition_levels": [{"charges": "+1/-1", "above_valence_band_eV": null, "below_conduction_band_eV": null}]}, "ground_state": {"method": "r²SCAN", "program": "our DFT code", "energy_above_hull_meV_per_atom": 41, "magnetic_order": "none"}, "notes_on_the_results": {"notes": ["VASP then ran HSE06 on four of the defect's structures and on the perfect cell, with the atoms held. Those are the states that were stable in r²SCAN or might become so, and the hybrid hasn't tested any other charge. The valence-band top is the perfect cell's highest level, moved by r²SCAN's step from its k-point to the true top, and the gap of 3.1 eV is HSE06's by our DFT code.", "As the Fermi level rises through the gap, the defect's charge seems to go from +1 to −1. (+1/−1) isn't settled: at a charge of 0, the study in r²SCAN, with self-interaction taken out, traps its electron, and the hybrid binds it less than that study does, and by under 0.6 eV if at all, on a structure from that study. Whatever that state's energy, the charges +1 and −1 cross 2.93 eV above the valence-band top and 0.18 eV below the conduction-band bottom, so the donor level is at least that deep. The charge of −1 may not be stable at all, since the state at a charge of 0 may lie lower.", "Counting from the valence-band top, the study from r²SCAN's energies, in the same gap, has (+1/0) at 2.66 eV. That study's energy at a charge of 0 isn't plain r²SCAN's, whose self-interaction tends to spread a carrier. The trapped electron's energy is taken from its orbital, as calculated in the same structure without that carrier. Not all of that study's levels are settled.", "At a charge of +1, it has 8 S at 2.97 to 3.03 Å, where Ca had 8 S at 3.00 to 3.11 Å. At a charge of −1, it has 8 S at 2.78 to 3.10 Å, where Ca had 8 S at 3.00 to 3.11 Å.", "With self-interaction taken out, the study in r²SCAN traps an electron 0.45 eV from the conduction-band bottom, at a charge of 0. Methods can differ by half an eV or more on such a carrier, even on one structure.", "The 4f electrons of Pm are held in the core, so any band edge, level or trapping that they would bring is left out. At a charge of −1 the extra electrons spread widely from each of the search's usual starting structures that settled in PBEsol, whose conduction band lies too low. So four distorted starting structures were relaxed again at a k-point where that band lies 0.11 eV higher. The lowest structure that kept those electrons localised was relaxed in r²SCAN at the usual k-point, and kept them there too.", "These further numbers aren't settled. A state at a charge of 0 isn't counted, since a carrier is bound less than in r²SCAN with its self-interaction taken out. If it is counted, then by HSE06's own states, at +1, 0 and −1, the metastable (+1/0) lies 0.01 eV below the conduction-band bottom.", "No starting structure put a second electron into the first one's distortion, so a state with two may lie lower than any here, which would deepen its level or add one.", "HSE06 often makes so wide a gap too narrow, by a few tenths of an eV or, in the widest, by over 2 eV, so levels may lie further from one edge or both than is given, and one just inside the true gap may be missed."]}, "run_times": {"this_property": ["Our DFT code, r²SCAN single point (14 atoms, 32 k-points): 16 s on 4 vCPUs (Intel Xeon).", "Our DFT code, HSE06 single point with band energies (14 atoms, 32 k-points, bands at 4 k-points): 4.3 min on 16 vCPUs (Intel Xeon).", "Our DFT code, r²SCAN single point with band energies (14 atoms, 75 k-points, bands at 4 k-points): 28 s on 4 vCPUs (Intel Xeon).", "Our DFT code, r²SCAN DFPT Γ-point phonons, permittivity and Born charges with their ground state (14 atoms, 48 k-points, further k-points of its own for the field's response): 32 s on 16 vCPUs (AMD EPYC).", "pydefect, finite-size charge corrections, 21 runs: 2 to 4 s each on 4 vCPUs, summing to 48 s.", "Its runs, timed or not, include those on the perfect crystal, and the semilocal search for the defect's structures."]}}